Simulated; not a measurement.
{"formula": "AgSb(PO4)2", "space_group": "P-3", "property": "band gap under pressure", "method": {"name": "r²SCAN, from cells of slightly less and more volume with the shape and atoms relaxed, at 0 K", "program": "dft", "known_error": "In our tests of r²SCAN on nine mostly stiff crystals without moments, the gap's dE/d ln V was on average 1.0 eV from the measured one and its dE/dP 7 meV per GPa, though a soft crystal's error per GPa can be many times that."}, "notes": ["The slopes leave out spin–orbit coupling, which can change them.", "The remaining notes are on the crystal's structure and ground state.", "r²SCAN puts Cu's and Ag's filled d levels too high, so such a compound's gap is typically 0.8 to 1.5 eV too narrow, and can close.", "With spin–orbit coupling a gap in r²SCAN is usually too narrow, so it needn't be nearer the real one than the gap without."], "values": {"gap_slope_with_pressure_meV_per_GPa": -31.4, "gap_slope_with_log_volume_eV": 1.07, "least_direct_gap_slope_with_log_volume_eV": 1.07, "hydrostatic_bulk_modulus_GPa": 33.9}, "structure": {"cell": {"a": 4.737, "c": 7.79}, "sites": [["Ag", "1a", 0, 0, 0], ["Sb", "1b", 0, 0, 0.5], ["P", "2d", "1/3", "2/3", 0.2721], ["O", "2d", "1/3", "2/3", 0.0821], ["O", "6g", 0.0422, 0.3488, 0.348]], "relaxed_in": "r²SCAN", "starting_structure": "a calculated one from the Alexandria database"}, "ground_state": {"method": "r²SCAN", "program": "dft", "energy_above_hull_meV_per_atom": 28, "band_gap_eV": 2.81, "band_gap_with_spin_orbit_eV": 2.67, "magnetic_order": "none"}, "notes_on_the_results": {"notes": ["With 2% less and more volume (steps of 0.02 in ln V), and the shape and atoms relaxed, the pressure changes by +0.72 and −0.64 GPa, which is a bulk modulus of 33.9 GPa. Each 1% of volume changes a by 0.12% and c by 0.76%.", "The r²SCAN gap changes by −18 meV when squeezed and by +24 meV when stretched, so dE/d ln V is 1.07 eV and dE/dP is −31.4 meV per GPa.", "The gap stays direct, so the least direct gap has nearly the same slope."]}, "run_times": {"this_property": ["r²SCAN relaxation in a fixed cell, 7 runs (12 atoms, 288 k-points): from 6 s (1 step) to 13 s (5 steps) on 16 vCPUs (AMD EPYC), summing to 64 s.", "r²SCAN single point with band energies, 3 runs (12 atoms, 75 k-points, bands at 48 k-points): 9 s each on 4 vCPUs (AMD EPYC), summing to 27 s.", "Together these used 19 vCPU-minutes."]}}